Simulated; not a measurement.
{"formula": "RbBaPuO4", "space_group": "I4mm", "property": "band gap", "method": {"name": "HSE06, without phonons or spin–orbit coupling", "program": "dft", "known_error": "We have no test on such magnets, and in our tests on four magnetic dioxides of actinides HSE06 missed the measured gap by 0.3 eV on average."}, "notes": ["Whether the gap is direct is judged in the zone of the magnetic cell, which is twice as large as the crystal's primitive cell and folds its bands.", "Spin–orbit coupling, which is left out, splits a partly filled f shell, and may change this gap markedly.", "The remaining notes are on the crystal's structure and ground state.", "A partly filled 5f shell has several states in r²SCAN, and a calculation can end in one that is up to 0.1 eV per atom above the lowest, with another gap and another ranking of the magnetic orders.", "r²SCAN puts the filled 5f levels of plutonium too high and the empty ones too low, so the real gap may be much wider than r²SCAN's, as it was by 1.5 to 2 eV in our tests of three dioxides.", "r²SCAN can choose the wrong magnetic order, or give one to a crystal that really has none."], "caution": "The crystal's structure or ground state is in some doubt; see the notes after the results.", "structure": {"cell": {"a": 4.42, "c": 13.282}, "sites": [["Rb", "2a", 0, 0, 0], ["Ba", "2a", 0, 0, 0.2897], ["Pu", "2a", 0, 0, 0.644], ["O", "2a", 0, 0, 0.4936], ["O", "2a", 0, 0, 0.7949], ["O", "4b", 0, 0.5, 0.1574]], "relaxed_in": "r²SCAN", "starting_structure": "a calculated one from the Alexandria database"}, "values": {"band_gap_eV": 2.75, "gap_type": "indirect", "least_direct_gap_eV": 3.13, "band_gap_with_spin_orbit_eV": null}, "ground_state": {"method": "r²SCAN", "program": "dft", "energy_above_hull_meV_per_atom": 0, "band_gap_eV": 0.86, "band_gap_with_spin_orbit_eV": 0.79, "magnetic_order": "antiferromagnetic"}, "notes_on_the_results": {"notes": ["HSE06 with spin–orbit coupling isn't set up here for magnets. The change that the coupling makes in r²SCAN would leave a gap of 2.68 eV, but what it does to this partly filled shell there needn't hold in HSE06.", "The remaining notes are on the crystal's structure and ground state.", "The ground state's moments on plutonium are the spins alone, without the orbital moments that spin–orbit coupling brings. The real moments on plutonium, and their order, may be quite different, or they may vanish.", "In its magnetic order, a distortion shifts atoms by up to 0.02 Å, which is averaged out in the structure that is given."]}, "run_times": {"this_property": ["HSE06 single point with band energies, 2 runs (14 atoms, 30 k-points, bands at 7 k-points, spin-polarised): 6.4 to 8.3 min each on 16 vCPUs (Intel Xeon).", "PBEsol+U single point, 2 runs (14 atoms, 15 k-points, spin-polarised): 15 to 21 s each on 4 vCPUs (Intel Xeon).", "PBEsol+U search for the lowest filling of the orbitals (14 atoms, 15 k-points, spin-polarised, light settings): 59 s on 4 vCPUs (Intel Xeon).", "Together these used 4.0 vCPU-hours."]}}